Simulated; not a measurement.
{"formula": "Sc2HfZn6", "space_group": "P6/mmm", "property": "electric field gradients and quadrupole couplings", "method": {"name": "r²SCAN", "program": "dft", "known_error": "In our tests on 74 crystals, none a known magnet or with a U, 83 quadrupole couplings lay typically 10% from the measured ones, but small ones can be far off, and in four salts with nearly degenerate d orbitals Fe's Mössbauer splittings were mostly 1.6 to 3 times too large."}, "notes": ["The gradients are for atoms at rest. Vzz is the tensor's principal value of largest size. A coupling is the size of eQVzz/h, for the isotope's tabulated quadrupole moment Q (Stone, IAEA, INDC(NDS)-0833, 2021).", "Spin–orbit coupling is left out, which can move the gradients at and beside Hf. In our tests it moved some heavy elements' by next to nothing, and Bi's in Bi₂Se₃ by over half.", "The gradients are those of the magnetic state, whose order, uneven filling of the orbitals or slight distortion can give a site a gradient or an asymmetry that the structure's symmetry forbids. Where it makes a site's atoms differ, the largest is given. An NQR line leaves out the hyperfine field of that order, which would split it."], "caution": "Some of these results are doubtful; see the notes after them.", "structure": {"cell": {"a": 7.447, "c": 3.158}, "sites": [["Sc", "2c", "1/3", "2/3", 0], ["Hf", "1a", 0, 0, 0], ["Zn", "6k", 0.3326, 0, 0.5]], "relaxed_in": "r²SCAN", "starting_structure": "a calculated one from the Alexandria database"}, "values": {"sites": {"Sc": {"Vzz_1e21_V_per_m2": -2.54, "asymmetry": 0.0, "Vzz_axis": "along c (towards a neighbouring Sc)", "isotope": "45Sc", "quadrupole_coupling_size_MHz": 13.5, "highest_NQR_line_MHz": 2.9}, "Hf": {"Vzz_1e21_V_per_m2": -24.4, "asymmetry": 0.0, "isotope": "177Hf", "quadrupole_coupling_size_MHz": 1992, "highest_NQR_line_MHz": 427}, "Zn": {"Vzz_1e21_V_per_m2": 6.61, "asymmetry": 0.32, "isotope": "67Zn", "quadrupole_coupling_size_MHz": 19.5, "highest_NQR_line_MHz": 5.74}}}, "ground_state": {"method": "r²SCAN", "program": "dft", "energy_above_hull_meV_per_atom": 6, "magnetic_order": "ferromagnetic"}, "notes_on_the_results": {"notes": ["At Hf and Zn, a coarser mesh of k-points may change the gradient by up to a quarter, or by 0.04 × 10²¹ V/m² where it is small.", "The remaining notes are on the crystal's structure and ground state.", "DFT often gives a metal weak moments that the real one lacks, so this one's may not be real."]}, "run_times": {"this_property": ["r²SCAN single point with electric field gradients, 2 runs (9 atoms, spin-polarised): 54 s (1,620 k-points) and 75 s (3,146 k-points) on 16 vCPUs (AMD EPYC)."]}}